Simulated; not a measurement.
{"formula": "CoNiRhIr", "space_group": "R3m", "property": "electric field gradients and quadrupole couplings", "method": {"name": "r²SCAN", "program": "our DFT code", "known_error": "These runs use our DFT code's usual PAW data, as the ground state did."}, "notes": ["The gradients are for atoms at rest. Vzz is the tensor's principal value of largest size. A coupling is the size of eQVzz/h, for the isotope's tabulated quadrupole moment Q (Stone, IAEA, INDC(NDS)-0833, 2021).", "Spin–orbit coupling is left out, which can move the gradients at and beside Ir. In our tests it moved some heavy elements' by next to nothing, and Bi's in Bi₂Se₃ by over half.", "The gradients are those of the magnetic state, whose order, uneven filling of the orbitals or slight distortion can give a site a gradient or an asymmetry that the structure's symmetry forbids. Where it makes a site's atoms differ, the largest is given. An NQR line leaves out the hyperfine field of that order, which would split it.", "The remaining notes are on the crystal's structure and ground state.", "r²SCAN puts the magnetic metals Cr, Fe and Co too low in energy beside many of their compounds, so one that has been made can seem unstable, most of all where that element is among its competing phases.", "r²SCAN can give a metal moments that are too large, or that the real one lacks, and can choose the wrong order."], "caution": "Some of these results are doubtful; see the notes after them.", "structure": {"cell": {"a": 2.642, "c": 25.021}, "sites": [["Co", "3a", 0, 0, 0], ["Ni", "3a", 0, 0, 0.2566], ["Rh", "3a", 0, 0, 0.84], ["Ir", "3a", 0, 0, 0.416]], "relaxed_in": "r²SCAN", "starting_structure": "a calculated one from the Alexandria database"}, "values": {"sites": {"Co": {"Vzz_1e21_V_per_m2": -1.15, "asymmetry": 0.0, "isotope": "59Co", "quadrupole_coupling_size_MHz": 11.7, "highest_NQR_line_MHz": 2.5}, "Ni": {"Vzz_1e21_V_per_m2": 1.62, "asymmetry": 0.0, "isotope": "61Ni", "quadrupole_coupling_size_MHz": 6.36, "highest_NQR_line_MHz": 3.18}, "Rh": {"Vzz_1e21_V_per_m2": null}, "Ir": {"Vzz_1e21_V_per_m2": 8.05, "asymmetry": 0.0, "Vzz_axis": "along c", "isotope": "191Ir", "quadrupole_coupling_size_MHz": 159, "highest_NQR_line_MHz": 79.4}}}, "ground_state": {"method": "r²SCAN", "program": "our DFT code", "energy_above_hull_meV_per_atom": 77, "magnetic_order": "antiferromagnetic"}, "notes_on_the_results": {"notes": ["In 10²¹ V/m², Vzz comes out as −0.89 (asymmetry 0.00) at Rh. That isn't given as a value, since it changes much with the k-points.", "At Ir, a coarser mesh of k-points changes the gradient by 8%.", "By Löwdin's projections in our DFT code, Ir's d orbitals hold 7.92 electrons, and dxy + dx²−y² − (dxz + dyz)/2 − dz² is −0.15, with z along the axis of Vzz. These counts move charge from anions to cations, so they compare only between sites with like neighbours, and to about 0.03 electron. A positive imbalance makes Vzz more positive, but uneven p orbitals, which aren't counted, often outweigh it.", "The gradient at Ir is less sure than the known error says.", "The gradient at Ni is less sure than the known error says. In our repeats of gradients over 0.3 × 10²¹ V/m² that passed our other checks, our DFT code's and VASP's sizes differed by over a quarter at 17 of 48 sites of Ni, against 4% of the sites of most other elements.", "At Co and Ni, a coarser mesh of k-points may change the gradient by up to a quarter, or by 0.04 × 10²¹ V/m² where it is small."]}, "run_times": {"this_property": ["Our DFT code, r²SCAN single point with electric field gradients (8 atoms, 4,096 k-points, spin-polarised): 53 s on 16 vCPUs (Intel Xeon).", "Our DFT code, r²SCAN single point with electric field gradients on a coarser k-mesh as a check (8 atoms, 1,728 k-points, spin-polarised): 4.2 min on 4 vCPUs (Intel Xeon).", "Our DFT code, r²SCAN single point (8 atoms, 961 k-points, spin-polarised): 6.8 min on 4 vCPUs (Intel Xeon).", "Together these used 58 vCPU-minutes."]}}